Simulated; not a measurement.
{"formula": "La5YMg6", "space_group": "Cmmm", "property": "magnetic moments under pressure", "method": {"name": "r²SCAN, from cells of slightly less and more volume with the shape and atoms relaxed, at 0 K", "program": "dft", "known_error": "In our tests of r²SCAN on three strongly magnetic metals, the net moment's fall with pressure was within 12% of the measured one in two of them, but three times too small in YFe₂, and in 29 crystals whose d ln m/d ln V was 1 or more, another meta-GGA found no magnetic order in half, and typically differed by a factor of two in the rest."}, "caution": "The crystal's structure or ground state is in some doubt; see the notes after the results.", "structure": {"cell": {"a": 5.567, "b": 16.724, "c": 7.961}, "sites": [["La", "2a", 0, 0, 0], ["La", "4i", 0, 0.3288, 0], ["La", "4j", 0, 0.3343, 0.5], ["Y", "2d", 0, 0, 0.5], ["Mg", "4l", 0, 0.5, 0.2558], ["Mg", "8n", 0, 0.1629, 0.2562]], "relaxed_in": "r²SCAN", "starting_structure": "a calculated one from the Alexandria database"}, "values": {"log_moment_slope_with_log_volume": 3.52, "hydrostatic_bulk_modulus_GPa": 35.0}, "ground_state": {"method": "r²SCAN", "program": "dft", "energy_above_hull_meV_per_atom": 4, "magnetic_order": "ferrimagnetic", "kind_of_order_is_decided_in_this_method": false}, "notes_on_the_results": {"notes": ["With 2% less and more volume (steps of 0.02 in ln V), and the shape and atoms relaxed, in the same magnetic order, the pressure changes by +0.72 and −0.68 GPa, which is a bulk modulus of 35.0 GPa. Each 1% of volume changes a by 0.32%, b by 0.33% and c by 0.36%.", "The integral of the spin density's size, which is 0.13 μB per atom, changes by −6.85% when squeezed and by +7.22% when stretched, so d ln m/d ln V is 3.52. The net moment changes by −0.007 and +0.007 μB per formula unit.", "The remaining notes are on the crystal's structure and ground state.", "The magnetic order is undecided, since the lowest states are too close to rank with confidence. DFT often gives a metal weak moments that the real one lacks, so this one's may not be real."]}, "run_times": {"this_property": ["r²SCAN relaxation in a fixed cell, 6 runs (12 atoms, 300 k-points, spin-polarised): from 56 s (2 steps) to 80 s (3 steps) on 16 vCPUs, summing to 7.1 min."]}}